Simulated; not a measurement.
{"formula": "Sm2Cu(SO4)2(TeO3)2", "space_group": "P-1", "property": "refractive index and optical absorption", "method": {"name": "r²SCAN by independent particles, moved to HSE06's gap, without excitons, local fields, phonons or spin–orbit coupling", "program": "our DFT code", "known_error": "We have no test on magnets or with 4f electrons held in the core, and in our tests on 54 other crystals with direct gaps over 1.2 eV, it missed the refractive index measured below the gap by 3% on average."}, "notes": ["The onsets share the error of HSE06's gap. In our tests on nine magnetic oxides of copper, HSE06's gap was always wider than the measured one, by 1.4 eV on average.", "The remaining notes are on the crystal's structure and ground state.", "Sm is calculated as trivalent, with its 4f electrons held in the core, so their moment and levels are left out. Its PAW file is pslibrary's, regenerated with an added f projector that was set by agreement with VASP.", "Sm's empty 4f level may really lie below the conduction band, and narrow the gap.", "The ground state's values with spin–orbit coupling are our DFT code's without it, plus the changes that VASP finds in r²SCAN, since our DFT code can't add it with our PAW files that hold 4f electrons in the core.", "r²SCAN can choose the wrong magnetic order, or give one to a crystal that really has none."], "caution": "Some of these results are doubtful; see the notes after them.", "values": {"refractive_index_at_long_wavelengths": 1.77, "electronic_permittivity": 3.13, "refractive_index_at_589_nm": 1.79, "refractive_index_at_589_nm_by_polarisation": {"at 35° from c": 1.74, "at 57° from b": 1.81, "at 11° from a": 1.83}, "birefringence_at_long_wavelengths": 0.082, "birefringence_at_589_nm": 0.091, "abbe_number": 55, "onset_of_direct_absorption_at_1_per_μm_eV": 4.65, "onset_above_band_gap_eV": 0.29, "onset_of_direct_absorption_at_10_per_μm_eV": 4.7, "direct_absorption_at_589_nm_per_μm": 0, "efficiency_of_an_ideal_solar_cell_0.5_μm_thick_by_direct_absorption_percent": 0.0}, "structure": {"cell": {"a": 5.207, "b": 7.946, "c": 8.245, "alpha": 62.16, "beta": 74.19, "gamma": 85.52}, "sites": [["Sm", "2i", 0.0672, 0.2492, 0.5204], ["Cu", "1a", 0, 0, 0], ["Te", "2i", 0.4917, 0.731, 0.1492], ["S", "2i", 0.2547, 0.7448, 0.7541], ["O", "2i", 0.1371, 0.7446, 0.9362], ["O", "2i", 0.149, 0.5834, 0.7435], ["O", "2i", 0.1781, 0.9179, 0.5963], ["O", "2i", 0.2541, 0.928, 0.1521], ["O", "2i", 0.2606, 0.5621, 0.3845], ["O", "2i", 0.2708, 0.1851, 0.7627], ["O", "2i", 0.4522, 0.2594, 0.2816]], "relaxed_in": "r²SCAN", "starting_structure": "a measured one from the Crystallography Open Database"}, "ground_state": {"method": "r²SCAN", "program": "our DFT code", "energy_above_hull_meV_per_atom": 0, "magnetic_order_without_4f_moments": "antiferromagnetic"}, "notes_on_the_results": {"notes": ["Every transition is moved up by 2.64 eV, which makes the least direct gap 4.38 eV, as in HSE06. The band gap in HSE06 is 4.35 eV, and without phonons nothing is absorbed between the two.", "The transition across r²SCAN's least direct gap is forbidden or nearly so: its Kane energy 2|p|²/m is under 0.01 eV. No transition at that point up to 3.0 eV higher has a mean Kane energy of 1 eV.", "Some polarisation reaches 1 per μm at 4.64 eV, but from 4.76 to 5.43 eV none does, and only at 6.81 eV do they all. The first polarisation lies at 4° from a and the last at 29° from b, 80° apart. In between, the strongest absorption falls back to 0.00 per μm, at 4.85 eV.", "Up to 11 eV, the mean ε₂, smoothed, has peaks of 0.18 at 4.7 eV, 0.68 at 6.8 eV, 3.1 at 8.4 eV and 3.7 at 10.7 eV.", "The shift exceeds the gap that it corrects, so the strength of the absorption near the edge is uncertain. Where that absorption is strong, the index is uncertain too, even at long wavelengths. In a magnet one shift for all transitions is crude, and those within an ion's own shell, which colour many such crystals, are missing. If p, d or f levels of Te form a band edge, spin–orbit coupling mixes them, which can brighten a weak or forbidden transition, though not one that parity forbids, and can shrink the spread between polarisations. The 4f electrons of Sm are held in the core, so every transition from or to them is missing, and the real crystal can absorb light below these onsets.", "A weaker band lies below the main absorption, and the onset at 1 per μm may be either's.", "The remaining notes are on the crystal's structure and ground state.", "Without a U, the gap in r²SCAN of a compound with moments on an open d shell can be several times too narrow."]}, "run_times": {"this_property": ["Our DFT code, HSE06 single point with band energies (42 atoms, 18 k-points, bands at 6 k-points, spin-polarised): 24 min on 32 vCPUs (AMD EPYC).", "Our DFT code, r²SCAN single point with independent-particle optics, 2 runs (42 atoms, 80 k-points, spin-polarised): 3.3 min (1 k-point for the optics, 79 empty bands) and 67 min (144 empty bands) on 16 vCPUs (AMD EPYC).", "Together these used 32 vCPU-hours."]}}